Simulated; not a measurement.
{"title": "HF turning OH into H₂O, on hydroxylated bixbyite Y₂O₃(111), with 3.1 bridging OH per nm²", "sort": "an anion's removal by an acid", "process": "chemical etching, by neutral molecules or atoms in a vacuum, with no ions, light or solvent", "equation": "*Y + *OH + HF(g) → *Y–F + H₂O(g)", "notation": "A star marks an atom that is bound to the rest of the solid, a dot a dangling bond, and (g) one molecule or atom in the gas.", "surface": "hydroxylated bixbyite Y₂O₃(111), with 3.1 bridging OH per nm².", "molecules": ["HF, hydrogen fluoride"], "series": [{"series": "A molecule parts over two of the surface's atoms (the proton's relay: none; the surface: hydroxylated bixbyite Y₂O₃(111), with 3.1 bridging OH per nm²; the atoms to which its halves are drawn: Y and OH)", "what_changes": "the etchant", "here": "HF"}, {"series": "A molecule parts over two of the surface's atoms (the etchant: HF; the surface: hydroxylated bixbyite Y₂O₃(111), with 3.1 bridging OH per nm²; the atoms to which its halves are drawn: Y and OH)", "what_changes": "the proton's relay", "here": "none"}, {"series": "A molecule parts over two of the surface's atoms (the etchant: HF; the proton's relay: none; the atoms to which its halves are drawn: a cation and OH)", "what_changes": "the surface and its site", "here": "hydroxylated bixbyite Y₂O₃(111), with 3.1 bridging OH per nm²; Y and OH"}], "method": {"slab": "The slab was cut from the bulk crystal, with 3 trilayers, of which the lowest is held. Water was split on it, at places that were sought with the learned potential PET-MAD and ranked in r²SCAN+rVV10. Its back has the same ending, which is held too. For this record DFT relaxed all but the 49 held atoms of the slab's 138 (Y₄₈H₁₂O₇₈), in a periodic cell of 14.97 by 14.97 Å at 120° (1.94 nm²) that is 25 Å high. The cell's sides and the held atoms' places were set beforehand, with our DFT code, another plane-wave PAW code.", "dft": "Plane-wave PAW DFT in VASP 6.6.1, with a cutoff of 500 eV, the Γ point alone, Gaussian smearing of 0.01 eV and a dipole correction. Each gas is one molecule in a box, at the same cutoff. The PAW datasets are VASP's F_GW_new, H_GW, O_GW_new and Y_sv, whose projectors are applied in real space on slabs. Structures were converged on r²SCAN+rVV10's own forces, to 0.03 eV/Å unless a doubt says otherwise, by our optimiser, in which a learned potential only chooses the next point. Each energy is then a single point from a fresh start, with its total moment held at a whole number. Where a closed shell on a slab had orbitals that polarise easily, or a narrow gap, a start with opposed moments was tried too, and a triplet if that won, if the gap was narrow or, in r²SCAN+rVV10, if one atom had filled and empty levels close together. A molecule with a small gap was tried at other total moments. Other methods began from r²SCAN+rVV10's moments, and on a slab kept an open shell's total. The lowest state is given, and that search can miss a lower one. The values in HSE06-D3(BJ), rev-vdW-DF2 and RPBE are such single points on r²SCAN+rVV10's structures, and not those methods' own minima or saddles. RPBE has no dispersion term, so can put a state that dispersion binds, as it does a large adsorbed molecule, far too high. Short launches in RPBE start each run, seed its spins, and print the charges of r²SCAN+rVV10's orbitals, which they then hold still. Their energies and forces, of which VASP can warn, aren't used. HSE06's exact exchange is on VASP's coarser grid (PRECFOCK = Fast), which by an estimate puts about 1% of such cases off by 0.02 to 0.05 eV, or over 10% of a small value.", "search": "Paths were searched with the potential PET-MAD (PET-MAD-S 1.6, learned from r²SCAN without spin), with D3(BJ) added. From 8 choices of reacting atoms it relaxed 181 poses with the bonds half made, tried to climb from 10 of them to saddles, and drove the bonds from 16 other starts, and found 21 paths, repeats included. 6 of the lowest paths were then tried in DFT. The record gives one that runs downhill from the gas if there is one, and otherwise the lowest, preferring those without side reactions. Each saddle has a negative curvature in DFT, and was followed down on both sides. A lower path, or another reaction altogether, may exist. Any barrier between the gas and the path's start wasn't searched for in DFT. Beside those counts, a second search from 28 new starts, with another learned potential, offered DFT two further paths. The lowest product was also sought by a second search, from new starts.", "zero_point_terms": "They are harmonic, from the vibrations of 20 atoms at and around the reacting bonds, with all the others held. DFT's are from central differences of 0.03 Å, which soften the turning of an X–H, so that a free H₂'s or HF's reads up to about 200i cm⁻¹. "}, "known_errors": ["This sort of step hasn't been checked against measurements. Where 17 saddles from the same search were set against experiments, mostly for small molecules on silicon and metals, r²SCAN+rVV10's energy from the gas was off by 0.38 eV on average (70% of their mean size), and too low in 16. These checks, and any counts of repeated searches, are from calculations in our DFT code, another code. The quickest 26 of 28 steps that were searched afresh in both codes had the same sort of outcome, though in one a search found only a part of the path. Their r²SCAN+rVV10 barriers and other energies differed by a mean 0.018 eV (under 2%), and by at most 0.05 eV but for two reaction energies (0.13 and 0.28 eV), whose searches probably found different products. The other 2 weren't compared.", "In a random 44 steps with a whole barrier, a harder search from another seed moved that by a mean 0.04 eV (3%), and lowered no highest saddle by over 0.05 eV, but in two it found only a barrier 0.3 or 0.5 eV (5 or 48%) higher. Of eight with a partial or stray path, it lowered one by 1.05 eV (75% of those barriers' mean). Of 11 with no barrier, it gave a saddle in one. ", "Energies are electronic ones, extrapolated to no smearing, with no zero-point, thermal or entropy terms and no spin–orbit coupling. They hold for this slab and coverage, and the slab's size wasn't varied for this case."], "doubts": ["Some of these results are doubtful; see the notes after them."], "reacting_bonds": {"mechanism_searched": "The molecule's F goes to Y. Its H goes to OH, which leaves as H₂O.", "site_and_mechanism": "over two bonded atoms", "bonds_to_form": ["Y109–F139", "O130–H140"], "bonds_to_break": ["F139–H140"], "bonds_free_to_break_or_stay": ["O130–Y104", "O130–Y109", "O130–Y117"]}, "outcome": "One saddle was found on the path. The step's largest rise is from the path's end to the products apart.", "values": [{"quantity": "barrier, for a later part of the step", "definition": "The energy of the saddle less that of the path's start.", "eV": {"r²SCAN+rVV10": 0.12, "HSE06-D3(BJ)": 0.13, "rev-vdW-DF2": 0.11, "RPBE": 0.16}, "agreement": "The slab's 3 methods with dispersion span 0.02 eV, or 17% of r²SCAN+rVV10's value.", "zero_point_term_to_add_eV": {"r²SCAN+rVV10": 0.0}}, {"quantity": "saddle's energy from the gas, for a later part of the step", "definition": "The energy of the saddle less that of the reactants apart. It's negative where the saddle lies below the gas's level.", "eV": {"r²SCAN+rVV10": -1.3, "HSE06-D3(BJ)": -1.31, "rev-vdW-DF2": -1.2, "RPBE": -0.89}, "agreement": "The slab's 3 methods with dispersion agree on the sign, and span 0.11 eV, or 8% of r²SCAN+rVV10's value. RPBE, without dispersion, has the same sign as r²SCAN+rVV10.", "zero_point_term_to_add_eV": {"r²SCAN+rVV10": 0.12}}, {"quantity": "reverse barrier, for a part of the step", "definition": "The energy of the saddle less that of the path's end.", "eV": {"r²SCAN+rVV10": 0.42, "HSE06-D3(BJ)": 0.37, "rev-vdW-DF2": 0.4, "RPBE": 0.44}, "agreement": "The slab's 3 methods with dispersion span 0.05 eV, or 12% of r²SCAN+rVV10's value.", "zero_point_term_to_add_eV": {"r²SCAN+rVV10": -0.01}}, {"quantity": "largest rise", "definition": "Each method's own largest rise from one state to a later one, between the reactants and the products, among the states that it calculated. In r²SCAN+rVV10 it's from the path's end to the products apart.", "eV": {"r²SCAN+rVV10": 1.09, "HSE06-D3(BJ)": 1.07, "rev-vdW-DF2": 0.99, "RPBE": 0.62}, "agreement": "The slab's 3 methods with dispersion span 0.10 eV, or 9% of r²SCAN+rVV10's value.", "zero_point_term_to_add_eV": {"r²SCAN+rVV10": -0.1}}, {"quantity": "adsorption energy", "definition": "The energy of the adsorbed complex less that of the reactants apart. It's negative where the gas binds, before it reacts. Only places near the reacting sites were searched.", "eV": {"r²SCAN+rVV10": -0.82, "HSE06-D3(BJ)": -0.78, "rev-vdW-DF2": -0.72, "RPBE": -0.37}, "agreement": "The slab's 3 methods with dispersion agree on the sign, and span 0.10 eV, or 12% of r²SCAN+rVV10's value. RPBE, without dispersion, has the same sign as r²SCAN+rVV10.", "zero_point_term_to_add_eV": {"r²SCAN+rVV10": 0.06}}, {"quantity": "reaction energy", "definition": "The energy of the products apart less that of the reactants apart. It's negative where the step releases energy. The surface after was relaxed from this path's end, and may not be in its lowest form.", "eV": {"r²SCAN+rVV10": -0.64, "HSE06-D3(BJ)": -0.61, "rev-vdW-DF2": -0.61, "RPBE": -0.7}, "agreement": "The slab's 3 methods with dispersion agree on the sign, and span 0.03 eV, or 5% of r²SCAN+rVV10's value. RPBE, without dispersion, has the same sign as r²SCAN+rVV10.", "zero_point_term_to_add_eV": {"r²SCAN+rVV10": 0.02}}, {"quantity": "reaction energy before anything leaves", "definition": "The energy of the path's end less that of the reactants apart.", "eV": {"r²SCAN+rVV10": -1.72, "HSE06-D3(BJ)": -1.68, "rev-vdW-DF2": -1.6, "RPBE": -1.32}, "agreement": "The slab's 3 methods with dispersion agree on the sign, and span 0.12 eV, or 7% of r²SCAN+rVV10's value. RPBE, without dispersion, has the same sign as r²SCAN+rVV10.", "zero_point_term_to_add_eV": {"r²SCAN+rVV10": 0.13}}, {"quantity": "desorption energy of what leaves", "definition": "The energy of the products apart less that of the path's end. It includes the surface's relaxation afterwards, and no barrier to it was searched for.", "eV": {"r²SCAN+rVV10": 1.09, "HSE06-D3(BJ)": 1.07, "rev-vdW-DF2": 0.99, "RPBE": 0.62}, "agreement": "The slab's 3 methods with dispersion agree on the sign, and span 0.10 eV, or 9% of r²SCAN+rVV10's value. RPBE, without dispersion, has the same sign as r²SCAN+rVV10.", "zero_point_term_to_add_eV": {"r²SCAN+rVV10": -0.1}}], "notes": ["A separate search over sites and conformers found no product of this equation alone that lies more than 0.05 eV below this path's.", "In the potential, 6 of the 21 paths that were found reached the product with no saddle.", "No rate is given, since the barrier or the vibrations that were calculated don't support one."], "states": {"about": "All of these are r²SCAN+rVV10's, unless a key names another method. An atom's number is its place in the cell, and a bonded neighbour is any atom within about 1.3 times the sum of the covalent radii, which at a saddle can be a mere contact. Energies count from the surface before the step, with any arriving gas far away. An imaginary wavenumber is from DFT's curvature along a direction that the optimiser's model gave, so its size is roughly a lower limit. Stiff vibrations are the harmonic ones above 1300 cm⁻¹, of the atoms around the reacting bonds alone. A slab's gap and edges are those of the whole thin slab at its k-points, surface states and underside included, so they aren't the material's own. Where a molecule has no bound empty level, its LUMO is a state of its box. The dipole is the whole cell's, and is positive where its positive end is on top. Bader's charges are from VASP's smooth valence density, in basins that critic2 found, and in tests lay up to 0.23 e from those of our DFT code (about 6% of Si's, and 10% of H's). ", "in_order": [{"state": "the surface before the step", "is": "a minimum", "lengths_Å": {"O130–Y104": 2.8, "O130–Y109": 2.5, "O130–Y117": 2.41}, "stiff_vibrations_per_cm": [3814, 3816], "bonded_neighbours_Å": {"Y104": "O100 2.23, O122 2.25, O80 2.25, O94 2.26, O101 2.28, O130 2.80", "Y109": "O121 2.22, O84 2.28, O98 2.31, O120 2.31, O100 2.33, O130 2.50", "Y117": "O98 2.15, O124 2.23, O94 2.23, O92 2.35, O130 2.41, O128 2.47", "O130": "H136 0.96, Y117 2.41, Y109 2.50, Y104 2.80"}, "bader_charges_e": {"Y104": 2.2, "Y109": 2.23, "Y117": 2.23, "O130": -1.43}, "gap_eV": {"r²SCAN+rVV10": 3.86, "HSE06-D3(BJ)": 4.64}, "band_edges_from_the_vacuum_eV": {"r²SCAN+rVV10": {"highest_filled": -5.14, "lowest_empty": -1.28}, "HSE06-D3(BJ)": {"highest_filled": -5.83, "lowest_empty": -1.19}}, "dipole_e_Å": 0.02}, {"state": "the arriving gas", "is": "a molecule of HF", "lengths_Å": {"F139–H140": 0.92}, "stiff_vibrations_per_cm": [4055], "bonded_neighbours_Å": {"F139": "H140 0.92", "H140": "F139 0.92"}, "bader_charges_e": {"F139": -0.77, "H140": 0.77}, "homo_lumo_gap_eV": {"r²SCAN+rVV10": 9.72, "HSE06-D3(BJ)": 10.73}}, {"state": "the adsorbed complex", "is": "a minimum off the path, the lowest that was found with the gas whole, which may lie at another site", "energy_eV": -0.82, "lengths_Å": {"F139–H140": 1.09, "F139–Y112": 2.4, "H140–O131": 1.27}, "stiff_vibrations_per_cm": [1349, 1511, 3813, 3816], "bonded_neighbours_Å": {"Y112": "O126 2.20, O118 2.25, O119 2.25, O87 2.26, O97 2.49, F139 2.40", "O131": "H137 0.96, Y115 2.51, Y110 2.60", "F139": "H140 1.09, Y112 2.40", "H140": "F139 1.09"}, "bader_charges_e": {"Y112": 2.23, "O131": -1.35, "F139": -0.81, "H140": 0.7, "sum over the atoms from the gas": -0.11}, "gap_eV": {"r²SCAN+rVV10": 3.83, "HSE06-D3(BJ)": 4.61}, "dipole_e_Å": -0.16, "other_bonds_since_the_reactants": "Y112–F139 formed, and Y103–O131 parted"}, {"state": "the path's start", "is": "a minimum", "energy_eV": -1.42, "lengths_Å": {"Y109–F139": 3.91, "O130–H140": 1.01, "F139–H140": 1.47, "O130–Y104": 4.12, "O130–Y109": 2.4, "O130–Y117": 3.83}, "stiff_vibrations_per_cm": [1636, 2862, 3796, 3837], "bonded_neighbours_Å": {"Y104": "O80 2.22, O101 2.22, O100 2.23, O122 2.24, O94 2.26", "Y109": "O121 2.18, O84 2.28, O120 2.28, O98 2.31, O100 2.36, O130 2.40", "Y117": "F139 2.18, O98 2.19, O124 2.23, O94 2.26, O92 2.30, O128 2.48", "O130": "H136 0.96, H140 1.01, Y109 2.40", "F139": "Y117 2.18", "H140": "O130 1.01"}, "bader_charges_e": {"Y104": 2.18, "Y109": 2.23, "Y117": 2.23, "O130": -1.36, "F139": -0.82, "H140": 0.71, "sum over the atoms from the gas": -0.12}, "gap_eV": {"r²SCAN+rVV10": 3.9, "HSE06-D3(BJ)": 4.67}, "dipole_e_Å": -0.21, "other_bonds_since_the_reactants": "Y117–F139 formed"}, {"state": "the saddle", "is": "a saddle", "energy_eV": -1.3, "lengths_Å": {"Y109–F139": 4.13, "O130–H140": 1.03, "F139–H140": 1.41, "O130–Y104": 2.54, "O130–Y109": 3.13, "O130–Y117": 3.57}, "angles_deg": {"H140–F139–Y109": 54, "O130–Y109–F139": 36, "F139–H140–O130": 167, "Y104–O130–H140": 115, "Y109–O130–H140": 101, "Y117–O130–H140": 44}, "stiff_vibrations_per_cm": [1655, 2615, 3784, 3822], "bonded_neighbours_Å": {"Y104": "O101 2.24, O122 2.25, O94 2.26, O100 2.27, O80 2.27, O130 2.54", "Y109": "O121 2.18, O84 2.21, O98 2.28, O120 2.29, O100 2.33", "Y117": "F139 2.19, O98 2.19, O124 2.22, O94 2.27, O92 2.28, O128 2.48", "O130": "H136 0.96, H140 1.03, Y104 2.54", "F139": "Y117 2.19", "H140": "O130 1.03"}, "bader_charges_e": {"Y104": 2.21, "Y109": 2.21, "Y117": 2.22, "O130": -1.37, "F139": -0.81, "H140": 0.7}, "gap_eV": {"r²SCAN+rVV10": 3.88, "HSE06-D3(BJ)": 4.66}, "dipole_e_Å": -0.2}, {"state": "the path's end", "is": "a minimum", "energy_eV": -1.72, "lengths_Å": {"Y109–F139": 2.43, "O130–H140": 0.99, "F139–H140": 1.63, "O130–Y104": 2.44, "O130–Y109": 4.12, "O130–Y117": 4.17}, "stiff_vibrations_per_cm": [1618, 3242, 3739, 3811], "bonded_neighbours_Å": {"Y104": "O101 2.22, O100 2.24, O122 2.27, O80 2.27, O94 2.28, O130 2.44", "Y109": "O121 2.21, O84 2.27, O120 2.29, O98 2.32, O100 2.33, F139 2.43", "Y117": "O98 2.14, O124 2.22, O94 2.25, O92 2.32, O128 2.48, F139 2.37", "O130": "H136 0.97, H140 0.99, Y104 2.44", "F139": "Y117 2.37, Y109 2.43", "H140": "O130 0.99"}, "bader_charges_e": {"Y104": 2.2, "Y109": 2.24, "Y117": 2.24, "O130": -1.34, "F139": -0.85, "H140": 0.69}, "gap_eV": {"r²SCAN+rVV10": 3.9, "HSE06-D3(BJ)": 4.68}, "dipole_e_Å": -0.16, "other_bonds_since_the_reactants": "Y117–F139 formed"}, {"state": "the surface after the step", "is": "a minimum", "lengths_Å": {"Y109–F139": 2.41}, "stiff_vibrations_per_cm": [3815], "bonded_neighbours_Å": {"Y104": "O100 2.23, O80 2.24, O122 2.25, O101 2.26, O94 2.26, F139 2.87", "Y109": "O121 2.22, O84 2.27, O120 2.31, O98 2.32, O100 2.33, F139 2.41", "Y117": "O98 2.15, O124 2.23, O94 2.24, O92 2.34, O128 2.47, F139 2.35", "F139": "Y117 2.35, Y109 2.41, Y104 2.87"}, "bader_charges_e": {"Y104": 2.2, "Y109": 2.24, "Y117": 2.24, "F139": -0.86}, "gap_eV": {"r²SCAN+rVV10": 3.89, "HSE06-D3(BJ)": 4.67}, "band_edges_from_the_vacuum_eV": {"r²SCAN+rVV10": {"highest_filled": -5.3, "lowest_empty": -1.41}, "HSE06-D3(BJ)": {"highest_filled": -5.98, "lowest_empty": -1.31}}, "dipole_e_Å": -0.16, "other_bonds_since_the_reactants": "Y104–F139 and Y117–F139 formed"}, {"state": "the leaving gas", "is": "a molecule of H₂O", "lengths_Å": {"O130–H140": 0.96}, "stiff_vibrations_per_cm": [1629, 3779, 3883], "bonded_neighbours_Å": {"O130": "H136 0.96, H140 0.96", "H140": "O130 0.96"}, "bader_charges_e": {"O130": -1.23, "H140": 0.62}, "homo_lumo_gap_eV": {"r²SCAN+rVV10": 7.2, "HSE06-D3(BJ)": 7.95}}]}, "structures": {"about": "Positions in Å of the reacting groups and the atoms that hold them, with the vacuum along +z. The minima and saddles are r²SCAN+rVV10's. The slab is periodic in its plane, so two bonded atoms may be printed a cell apart.", "the path's start": "O80 -0.23 6.51 11.89; O84 3.96 6.72 12.17; O92 1.64 1.06 13.33; O94 0.30 4.17 13.57; O98 3.40 4.36 13.71; O100 1.65 7.39 13.95; O101 -1.87 7.82 13.83; Y104 -0.28 6.29 14.10; Y109 3.79 6.52 14.43; Y117 1.94 2.98 14.56; O120 5.78 5.51 14.93; O121 4.05 8.64 14.87; O122 -2.09 5.20 14.86; O124 3.85 1.93 15.03; O128 -0.11 1.96 15.51; O130 2.96 6.03 16.63; H136 3.58 6.02 17.36; F139 1.56 4.02 16.45; H140 2.39 5.20 16.69", "the saddle": "O80 -0.23 6.50 11.90; O84 3.97 6.72 12.19; O92 1.64 1.03 13.32; O94 0.32 4.17 13.60; O98 3.38 4.37 13.72; O100 1.67 7.46 13.84; O101 -1.86 7.81 13.85; Y104 -0.24 6.29 14.16; Y109 3.73 6.52 14.38; Y117 1.95 2.92 14.56; O120 5.72 5.54 14.93; O121 4.01 8.62 14.91; O122 -2.08 5.20 14.87; O124 3.88 1.90 14.97; O128 -0.12 1.94 15.51; O130 1.24 6.01 16.21; H136 1.22 6.54 17.01; F139 1.75 3.67 16.61; H140 1.40 5.04 16.50", "the path's end": "O80 -0.24 6.51 11.87; O84 3.95 6.69 12.19; O92 1.65 1.12 13.36; O94 0.29 4.18 13.60; O98 3.45 4.26 13.57; O100 1.65 7.39 13.90; O101 -1.91 7.83 13.83; Y104 -0.31 6.32 14.13; Y109 3.69 6.40 14.43; Y117 1.98 3.07 14.58; O120 5.73 5.48 14.91; O121 4.03 8.55 14.87; O122 -2.13 5.19 14.89; O124 3.83 1.95 15.10; O128 -0.04 2.04 15.58; O130 0.15 6.26 16.53; H136 -0.55 5.65 16.80; F139 2.31 5.02 15.88; H140 1.00 5.75 16.50"}, "notes_on_the_results": {"doubts": ["At the path's start F139–H140 parted already. No saddle was located for that, and one may lie higher.", "Another proposed path, which might be lower, came to nothing in DFT. It reacted in another way first.", "By the path's start O130 has already moved by over 1 Å, with Y104–O130 and Y117–O130 parted. No saddle was located for that, and one may lie higher."]}, "run_times": ["search for the step's paths with the learned potential PET-MAD and D3(BJ) (140 atoms): 6,496 s on 16 vCPUs (AMD EPYC).", "starts for a second search with the learned potential PET-MAD and D3(BJ) (140 atoms): 473 s on 8 vCPUs (AMD EPYC).", "searches for saddles and their ends with a learned potential, and not DFT (140 atoms): 160 s on one shared H100.", "single points on a second search's paths with the learned potential PET-MAD and D3(BJ) (140 atoms): 173 s on 4 vCPUs (AMD EPYC).", "r²SCAN+rVV10 relaxation in VASP, with the learned potential PET-MAD choosing the steps, 9 runs (137 to 140 atoms): 725 to 1,718 s each on 32 vCPUs (AMD EPYC, Intel Xeon).", "r²SCAN+rVV10 single point in VASP, after a rough start in RPBE, 12 runs (137 to 140 atoms): 505 to 1,006 s each on 32 vCPUs (AMD EPYC, Intel Xeon).", "r²SCAN+rVV10 relaxation of a molecule in VASP, with the learned potential PET-MAD choosing the steps, 2 runs (2 to 3 atoms): 107 to 112 s each on 8 vCPUs (AMD EPYC).", "r²SCAN+rVV10 single point of a molecule in VASP, after a rough start in RPBE, 2 runs (2 to 3 atoms): 90 to 94 s each on 8 vCPUs (AMD EPYC).", "r²SCAN+rVV10 search for saddles and their ends in VASP, with the learned potential PET-MAD choosing the steps (140 atoms): 44,759 s on 32 vCPUs (Intel Xeon).", "search for the lowest product with the learned potential PET-MAD and D3(BJ) (140 atoms): 329 s on 16 vCPUs (AMD EPYC).", "first guesses at the step's saddles with the learned potential PET-MAD and D3(BJ) (140 atoms): 489 s on 16 vCPUs (AMD EPYC).", "relaxations with a learned potential, and not DFT (137 atoms): 16 s on one shared H100.", "checks of the proposed structures with the learned potential PET-MAD and D3(BJ) (140 atoms): 62 s on 8 vCPUs (AMD EPYC).", "relaxations with the learned potential PET-MAD and D3(BJ) (137 atoms): 53 s on 8 vCPUs (AMD EPYC).", "rev-vdW-DF2 single point of a molecule in VASP, after a rough start in RPBE, 2 runs (2 to 3 atoms): 30 to 34 s each on 8 vCPUs (AMD EPYC).", "RPBE single point of a molecule in VASP, after a rough start in RPBE, 2 runs (2 to 3 atoms): 18 to 20 s each on 8 vCPUs (AMD EPYC).", "HSE06-D3(BJ) single point of a molecule in VASP, after a rough start in RPBE, 2 runs (2 to 3 atoms): 27 to 30 s each on 8 vCPUs (AMD EPYC).", "rev-vdW-DF2 single point in VASP, after a rough start in RPBE, 6 runs (137 to 140 atoms): 324 to 632 s each on 16 vCPUs (AMD EPYC, Intel Xeon).", "RPBE single point in VASP, after a rough start in RPBE, 6 runs (137 to 140 atoms): 342 to 611 s each on 16 vCPUs (AMD EPYC, Intel Xeon).", "HSE06-D3(BJ) single point in VASP, after a rough start in RPBE, 6 runs (137 to 140 atoms): 1,713 to 3,037 s each on 32 vCPUs (AMD EPYC, Intel Xeon).", "r²SCAN+rVV10 force constants by finite differences in VASP, 6 runs (137 to 140 atoms): 21,535 to 40,297 s each on 32 vCPUs (AMD EPYC, Intel Xeon).", "r²SCAN+rVV10 force constants by finite differences in VASP, 2 runs (2 to 3 atoms): 263 to 311 s each on 8 vCPUs (AMD EPYC)."]}